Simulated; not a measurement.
{"formula": "ZrNbO4", "space_group": "P2_1/c", "property": "electric field gradients and quadrupole couplings", "method": {"name": "r²SCAN", "program": "dft", "known_error": "In our tests on 74 crystals, none a known magnet or with a U, 83 quadrupole couplings lay typically 10% from the measured ones, but small ones can be far off, and in four salts with nearly degenerate d orbitals Fe's Mössbauer splittings were mostly 1.6 to 3 times too large."}, "notes": ["The gradients are for atoms at rest. Vzz is the tensor's principal value of largest size. A coupling is the size of eQVzz/h, for the isotope's tabulated quadrupole moment Q (Stone, IAEA, INDC(NDS)-0833, 2021). A site's number counts its element's sites in the structure's order.", "The gradients are those of the magnetic state, whose order, uneven filling of the orbitals or slight distortion can give a site a gradient or an asymmetry that the structure's symmetry forbids. Where it makes a site's atoms differ, the largest is given. An NQR line leaves out the hyperfine field of that order, which would split it.", "The remaining notes are on the crystal's structure and ground state.", "Without a U, r²SCAN can turn an insulating oxide or halide with moments into a metal.", "r²SCAN can give a metal moments that are too large, or that the real one lacks, and can choose the wrong order."], "caution": "Some of these results are doubtful; see the notes after them.", "values": {"sites": {"Zr": {"Vzz_1e21_V_per_m2": 8.66, "asymmetry": 0.01, "isotope": "91Zr", "quadrupole_coupling_size_MHz": 36.9, "highest_NQR_line_MHz": 11.1}, "Nb": {"Vzz_1e21_V_per_m2": -4.86, "asymmetry": 0.36, "Vzz_axis": "towards a neighbouring O", "isotope": "93Nb", "quadrupole_coupling_size_MHz": 37.6, "highest_NQR_line_MHz": 6.2}, "O1": {"Vzz_1e21_V_per_m2": 2.16, "asymmetry": 0.15, "isotope": "17O", "quadrupole_coupling_size_MHz": 1.34, "highest_NQR_line_MHz": 0.399}, "O2": {"Vzz_1e21_V_per_m2": 2.2, "asymmetry": 0.46, "isotope": "17O", "quadrupole_coupling_size_MHz": 1.36, "highest_NQR_line_MHz": 0.393}}}, "structure": {"cell": {"a": 5.784, "b": 4.821, "c": 5.814, "beta": 112.94}, "sites": [["Zr", "2a", 0, 0, 0], ["Nb", "2d", 0.5, 0, 0.5], ["O", "4e", 0.1521, 0.1938, 0.3492], ["O", "4e", 0.3557, 0.7083, 0.6515]], "relaxed_in": "r²SCAN", "starting_structure": "a calculated one from the Alexandria database"}, "ground_state": {"method": "r²SCAN", "program": "dft", "energy_above_hull_meV_per_atom": 99, "magnetic_order": "antiferromagnetic"}, "notes_on_the_results": {"notes": ["By Löwdin's projections, Nb's d orbitals hold 3.17 electrons, and dxy + dx²−y² − (dxz + dyz)/2 − dz² is −0.24, with z along the axis of Vzz. These counts move charge from anions to cations, so they compare only between sites with like neighbours, and to about 0.03 electron. A positive imbalance makes Vzz more positive, but uneven p orbitals, which aren't counted, often outweigh it.", "At Zr, O1 and O2, a coarser mesh of k-points may change the gradient by up to a quarter, or by 0.04 × 10²¹ V/m² where it is small.", "The remaining notes are on the crystal's structure and ground state.", "Another structure of this formula, one from the Materials Project in space group C2/c, lies 19 meV per atom below the crystal.", "Against the structure on which the magnetic orders were first compared, the lowest one's relaxation shifts atoms by up to 0.05 Å."]}, "run_times": {"this_property": ["r²SCAN single point with electric field gradients, 2 runs (24 atoms, spin-polarised): 81 s (320 k-points) and 3.2 min (630 k-points) on 16 vCPUs (AMD EPYC).", "r²SCAN single point (24 atoms, 320 k-points, spin-polarised): 1.7 min on 16 vCPUs (AMD EPYC).", "Together these used 1.7 vCPU-hours."]}}